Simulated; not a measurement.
{"formula": "ZrSiO4", "space_group": "I4_1/amd", "property": "a dopant's or impurity's charge states, levels and formation energy", "of": {"defect": "Mg on Zr's site"}, "series": ["Guests on Zr's site in ZrSiO4 (I4_1/amd)", "Mg on Zr's site in different crystals"], "results": {"r²SCAN": {"method": {"name": "r²SCAN supercell at one k-point, searched from several starting structures in PBEsol, corrected for its size, and set against HSE06's band edges, with the energies of the states that are stable or nearly so from a larger supercell of 252 atoms", "program": "VASP 6.6.1 for the supercells and the alignment of the band edges, and our DFT code for the host's permittivities, gap in HSE06 and competing phases, with our own scripts for the search, the relaxations and the size correction", "known_error": "As it's run here, against 16 measured levels of s and p elements on a site (12 in Si or Ge), this method was 0.09 eV off on average, or 7% of the gap (34% at worst), where guessing mid-gap is 31% off. That passed our mark. It gave no value for 2 more. The tests of the method as it's run here weren't blind: the calculation, and our rules for which values count, were refined after results on those cases had been seen, though nothing was fitted to them. Localised holes have come out as much as 0.8 eV too deep, which for Zn in Ga₂O₃ was 108% of the measured depth. Formation energies were checked only for 8 interstitial 3d metals in Si, and were 0.43 eV (16%) from measured ones on average, and mostly too low.", "formation_energies": "They are VASP's, all raised by 0.02 eV, which is our DFT code's difference from it on single points at a charge of −2, each with its own elements. That is because VASP's PAW files here are lighter."}, "values": {"host_band_gap_in_HSE06_eV": 6.45, "stable_charges": [0, -1, -2], "further_charges_may_be_stable": true, "transition_levels": [{"charges": "0/-1", "above_valence_band_eV": null, "below_conduction_band_eV": null}, {"charges": "-1/-2", "rests_on": "the carrier's orbital in the distorted cell without it, which avoids self-interaction", "above_valence_band_eV": 1.47, "below_conduction_band_eV": 4.98, "kind": "hole localised at the defect"}], "formation_energy_with_fermi_level_at_valence_band_top_eV": {"0": 5.0, "-1": 5.66, "-2": 7.13}, "formation_energy_with_fermi_level_in_mid_gap_eV": 0.68, "growth_for_these_energies": {"favours_the_defect": "most", "chemical_potentials_from_elements_at_0_K_eV": {"Mg": -5.19, "Zr": -9.29}, "in_equilibrium_with": ["O₂ gas at 1000 K and 1 bar", "solid MgSiO₃ from the Materials Project"]}, "unpaired_electrons": {"0": 0, "-1": 1, "-2": 0}, "capture_of_a_carrier": {"charge_before": -1, "captures": "electron", "zero_phonon_line_eV": 4.98, "relaxation_energy_eV": 1.18, "mean_phonon_energy_meV": 80, "huang_rhys_factor": 14.8, "classical_barrier_to_nonradiative_capture_eV": 3.07, "emission_peak_if_radiative_eV": 3.8, "emission_width_at_300_K_eV": 0.75}}, "bader_charges": {"method": "Bader's partition of r²SCAN's density in our DFT code, on VASP's structures and spins, in units of e. They are usually much smaller than formal charges.", "by_the_cell's_charge": {"+1": {"guest": 1.78, "atom_that_it_replaces": 2.77, "nearest_neighbours": [{"element": "O", "count": 7, "mean_charge": -1.37, "in_the_perfect_crystal": -1.52}]}, "0": {"guest": 1.79, "atom_that_it_replaces": 2.77, "nearest_neighbours": [{"element": "O", "count": 6, "mean_charge": -1.46, "in_the_perfect_crystal": -1.52}]}, "−2": {"guest": 1.8, "atom_that_it_replaces": 2.77, "nearest_neighbours": [{"element": "O", "count": 8, "mean_charge": -1.57, "in_the_perfect_crystal": -1.52}]}}}, "second_code": {"method": "Our DFT code repeated the stable states in r²SCAN as single points on VASP's structures and spins, with its own PAW files and its own energies of the elements. It then searched each for a lower electronic state, with the spin free and the atoms held. The structures, the band edges, any change in a larger supercell and any hydrogen-like estimate are taken from the first calculation, so those aren't checked. For a localised carrier only the closed shell at its structure was repeated, since its energy is taken from that.", "levels_above_valence_band": {"(−1/−2)": {"VASP_eV": 1.47, "dft_eV": 1.47, "difference_as_percent_of_the_gap": -0.1}}, "formation_energy_from_the_elements_in_mid_gap": {"VASP_eV": 4.76, "dft_eV": 4.78, "difference_as_percent": 0.4}, "search_by_charge": {"+1": "It found no state more than 0.05 eV lower.", "0": "It found no state more than 0.05 eV lower.", "−2": "It found no state more than 0.05 eV lower."}}}, "HSE06": {"method": {"name": "HSE06 supercell at one k-point, with the atoms relaxed from where r²SCAN left them after a search in PBEsol, and also from where the other hybrid did, and corrected for its size, with r²SCAN's changes of energy in a larger supercell of 252 atoms", "program": "Our DFT code, after the semilocal runs in VASP 6.6.1, with our own scripts for the search, the relaxations and the size correction", "known_error": "As it's run here, against 18 measured levels of s and p elements on a site (13 in Si or Ge), this method was 0.08 eV off on average, or 9% of the gap (36% at worst), and mostly too high, where guessing mid-gap is 32% off. That passed our mark. The tests of the method as it's run here weren't blind: the calculation, and our rules for which values count, were refined after results on those cases had been seen, though nothing was fitted to them. It usually binds a localised hole less deeply than the study in r²SCAN does."}, "values": {"host_band_gap_eV": 6.46, "stable_charges": null, "transition_levels": [{"charges": "+2/+1", "above_valence_band_eV": null, "below_conduction_band_eV": null}, {"charges": "+1/0", "above_valence_band_eV": null, "below_conduction_band_eV": null}, {"charges": "0/-2", "above_valence_band_eV": 1.18, "below_conduction_band_eV": 5.28}]}}, "DD-RSH-CAM": {"method": {"name": "DD-RSH-CAM supercell at one k-point, with the atoms relaxed from where r²SCAN left them after a search in PBEsol, and also from where the other hybrid did, and corrected for its size, with r²SCAN's changes of energy in a larger supercell of 252 atoms", "program": "Our DFT code, after the semilocal runs in VASP 6.6.1, with our own scripts for the search, the relaxations and the size correction", "known_error": "As it's run here, against 16 measured levels of s and p elements on a site (13 in Si or Ge), this method was 0.10 eV off on average, or 10% of the gap (42% at worst), and mostly too high, where guessing mid-gap is 31% off. That passed our mark. It gave no value for 2 more. The tests of the method as it's run here weren't blind: the calculation, and our rules for which values count, were refined after results on those cases had been seen, though nothing was fitted to them. Localised holes have come out over 1 eV too deep, which for Li in MgO is over 150% of the measured depth."}, "values": {"host_band_gap_eV": 8.0, "stable_charges": null, "transition_levels": [{"charges": "+2/+1", "above_valence_band_eV": null, "below_conduction_band_eV": null}, {"charges": "+1/0", "above_valence_band_eV": null, "below_conduction_band_eV": null}, {"charges": "0/-2", "above_valence_band_eV": 2.23, "below_conduction_band_eV": 5.77}]}}}, "agreement": "This defect has no settled list of stable charges in HSE06 or DD-RSH-CAM, so the functionals aren't compared on those, or on whether it has donor or acceptor levels. The one level that can be compared is (0/−2): HSE06 and DD-RSH-CAM put it 18% and 28% of the way up their gaps, and differ by 10% of the gap. Levels that aren't settled in r²SCAN, HSE06 and DD-RSH-CAM are left out of this comparison, and may differ more. These results aren't independent: the hybrids start from r²SCAN's structures and spins, or from each other's, and try no other charge, and r²SCAN takes HSE06's band edges.", "formation_energy_from_the_elements_in_mid_gap": {"about": "The guest comes from its element at 0 K, and any atom that it replaces returns to its own, so no compound limits their chemical potentials. The Fermi level is in the middle of HSE06's gap, and each method has its own lowest charge there. The elements have r²SCAN's structures and magnetic orders in each method, but for weak moments and moves worth under 0.05 eV, and any change that r²SCAN found in a larger supercell is added in each. Unless it's noted otherwise, the r²SCAN and rev-vdW-DF2 values are VASP's, shifted by our DFT code's difference from it on single points in r²SCAN. The HSE06 value comes from the same code and supercells as its levels, with no dispersion forces. The rev-vdW-DF2 value comes from single points in VASP on r²SCAN's structures and spins, at each charge within 0.5 eV of the lowest in r²SCAN. HSE06's and rev-vdW-DF2's formation energies haven't been checked against measurements. HSE06's value rests on elemental Zr, and a hybrid is poorly suited to a metal with partly filled d bands.", "r²SCAN": {"program": "VASP, shifted towards our DFT code", "charge": -2, "energy_eV": 4.78}, "HSE06": {"program": "our DFT code", "charge": -2, "energy_eV": 4.87, "by_charge_with_fermi_level_at_valence_band_top_eV": {"0": 8.97, "−2": 11.32}}, "rev-vdW-DF2": {"program": "VASP, shifted towards our DFT code", "charge": -2, "energy_eV": 4.33}, "agreement": {"on_the_sign": "they agree", "spread_eV": 0.54, "spread_as_percent_of_the_mean_size": 12}}, "explaining_quantities": {"about": "These are for the first supercell, and the charges that came out stable, except those whose energy is only an estimate. Each functional relaxes from the last one's structure, and stops once it's predicted to gain under 8 meV more (16 in r²SCAN, after its first step), so distances may be a few hundredths of an Å off its own minimum, or still the last one's. One k-point can split bonds that should be equal, by as much as 6% for a soft centre in a narrow gap, and so a splitting of that size doesn't show a real distortion. A guest's move off its site may be false too. Orbitals are Kohn–Sham ones at the supercell's one k-point, which misses the band edges, and count from that functional's own valence-band top with no correction for the cell's charge, so they aren't transition levels. The nearest atoms needn't all be bonded.", "host_band_edges_on_r²SCAN's_structure_with_the_mean_potentials_aligned": {"r²SCAN": {"valence_band_top_eV": 0.0, "conduction_band_bottom_eV": 5.23}, "HSE06": {"valence_band_top_eV": -0.82, "conduction_band_bottom_eV": 5.63}}, "host_static_permittivity_in_r²SCAN_principal_values": [11.9, 12.6, 12.6], "r²SCAN": {"moments_and_shares": "within VASP's atomic spheres", "nearest_atoms_of_the_replaced_atom_Å": {"O": [2.13, 2.13, 2.13, 2.13, 2.28, 2.28, 2.28, 2.28]}, "by_charge": {"+1": {"is_settled": false, "nearest_atoms_Å": {"O": [1.87, 2.0, 2.19, 2.2, 2.2, 2.21, 2.22], "Si": [2.83]}, "guest_off_its_site_Å": 0.38, "largest_move_of_a_host_atom_Å": 1.33, "the_cell's_moment_μB": 1, "moment_on_the_guest_μB": 0.0, "highest_filled_orbital": {"eV": 0.12, "percent_on_the_guest": 0}, "lowest_empty_orbital": {"eV": 0.79, "percent_on_the_guest": 0}}, "0": {"nearest_atoms_Å": {"O": [2.01, 2.05, 2.08, 2.17, 2.18, 2.26, 2.57, 2.62]}, "guest_off_its_site_Å": 0.31, "largest_move_of_a_host_atom_Å": 0.87, "the_cell's_moment_μB": 0, "highest_filled_orbital": {"eV": 0.1, "percent_on_the_guest": 0}, "lowest_empty_orbital": {"eV": 3.15, "percent_on_the_guest": 0}}, "-1": {"nearest_atoms_Å": {"O": [2.01, 2.12, 2.12, 2.24, 2.26, 2.39, 2.39, 2.48]}, "guest_off_its_site_Å": 0.15, "largest_move_of_a_host_atom_Å": 0.13, "percent_of_the_trapped_carrier_on_the_guest": 0}, "-2": {"no_atom_moved_in_this_functional": true, "nearest_atoms_Å": {"O": [2.12, 2.13, 2.13, 2.13, 2.39, 2.4, 2.4, 2.41]}, "guest_off_its_site_Å": 0.0, "largest_move_of_a_host_atom_Å": 0.13, "the_cell's_moment_μB": 0, "highest_filled_orbital": {"eV": 0.16, "percent_on_the_guest": 0}, "lowest_empty_orbital": {"eV": 5.26, "percent_on_the_guest": 0}}}}, "HSE06": {"moments_and_shares": "Hirshfeld's and Voronoi's, in our DFT code", "nearest_atoms_of_the_replaced_atom_Å": {"O": [2.14, 2.14, 2.14, 2.14, 2.27, 2.27, 2.27, 2.27]}, "by_charge": {"+2": {"is_settled": false, "nearest_atoms_Å": {"O": [1.87, 2.01, 2.06, 2.07, 2.22, 2.35, 2.55], "Si": [2.82]}, "guest_off_its_site_Å": 0.51, "largest_move_of_a_host_atom_Å": 1.4, "the_cell's_moment_μB": 0, "highest_filled_orbital": {"eV": 0.08, "percent_on_the_guest": 0}, "lowest_empty_orbital": {"eV": 1.76, "percent_on_the_guest": 0}}, "+1": {"is_settled": false, "nearest_atoms_Å": {"O": [1.88, 2.04, 2.2, 2.2, 2.22, 2.24, 2.25], "Si": [2.81]}, "guest_off_its_site_Å": 0.38, "largest_move_of_a_host_atom_Å": 1.39, "the_cell's_moment_μB": 1, "moment_on_the_guest_μB": 0.01, "highest_filled_orbital": {"eV": 0.15, "percent_on_the_guest": 0}, "lowest_empty_orbital": {"eV": 2.42, "percent_on_the_guest": 0}}, "0": {"is_settled": false, "nearest_atoms_Å": {"O": [2.01, 2.06, 2.08, 2.19, 2.21, 2.27, 2.57, 2.65]}, "guest_off_its_site_Å": 0.32, "largest_move_of_a_host_atom_Å": 0.94, "the_cell's_moment_μB": 0, "highest_filled_orbital": {"eV": 0.08, "percent_on_the_guest": 0}, "lowest_empty_orbital": {"eV": 5.53, "percent_on_the_guest": 0}}, "-2": {"is_settled": false, "nearest_atoms_Å": {"O": [2.14, 2.14, 2.15, 2.15, 2.39, 2.4, 2.4, 2.4]}, "guest_off_its_site_Å": 0.0, "largest_move_of_a_host_atom_Å": 0.13, "the_cell's_moment_μB": 0, "highest_filled_orbital": {"eV": 0.13, "percent_on_the_guest": 0}, "lowest_empty_orbital": {"eV": 6.47, "percent_on_the_guest": 0}}}}, "DD-RSH-CAM": {"moments_and_shares": "Hirshfeld's and Voronoi's, in our DFT code", "nearest_atoms_of_the_replaced_atom_Å": {"O": [2.14, 2.14, 2.14, 2.14, 2.27, 2.27, 2.27, 2.27]}, "by_charge": {"+2": {"is_settled": false, "nearest_atoms_Å": {"O": [1.86, 1.99, 2.05, 2.09, 2.22, 2.4, 2.61], "Si": [2.83]}, "guest_off_its_site_Å": 0.55, "largest_move_of_a_host_atom_Å": 1.43, "the_cell's_moment_μB": 0, "highest_filled_orbital": {"eV": 0.08, "percent_on_the_guest": 0}, "lowest_empty_orbital": {"eV": 4.18, "percent_on_the_guest": 0}}, "+1": {"is_settled": false, "nearest_atoms_Å": {"O": [1.87, 2.06, 2.19, 2.2, 2.22, 2.27, 2.27], "Si": [2.81]}, "guest_off_its_site_Å": 0.41, "largest_move_of_a_host_atom_Å": 1.43, "the_cell's_moment_μB": 1, "moment_on_the_guest_μB": 0.0, "highest_filled_orbital": {"eV": 0.17, "percent_on_the_guest": 0}, "lowest_empty_orbital": {"eV": 4.72, "percent_on_the_guest": 0}}, "0": {"is_settled": false, "nearest_atoms_Å": {"O": [2.01, 2.05, 2.07, 2.19, 2.24, 2.27, 2.59, 2.68]}, "guest_off_its_site_Å": 0.34, "largest_move_of_a_host_atom_Å": 0.99, "the_cell's_moment_μB": 0, "highest_filled_orbital": {"eV": 0.07, "percent_on_the_guest": 0}, "lowest_empty_orbital": {"eV": 7.53, "percent_on_the_guest": 0}}, "-2": {"is_settled": false, "nearest_atoms_Å": {"O": [2.16, 2.17, 2.17, 2.17, 2.39, 2.4, 2.4, 2.4]}, "guest_off_its_site_Å": 0.0, "largest_move_of_a_host_atom_Å": 0.13, "the_cell's_moment_μB": 0, "highest_filled_orbital": {"eV": 0.13, "percent_on_the_guest": 0}, "lowest_empty_orbital": {"eV": 7.99, "percent_on_the_guest": 0}}}}}, "structure": {"host": {"relaxed_in": "r²SCAN", "relaxed_by": "our DFT code", "origin_choice": 2, "cell": {"a": 6.623, "c": 5.988}, "sites": [["Zr", "4a", 0, 0.75, 0.125], ["Si", "4b", 0, 0.25, 0.375], ["O", "16h", 0, 0.066, 0.1958]], "starting_structure": "a measured one from the Crystallography Open Database"}, "defect_in_r²SCAN": {"supercell_vectors_Å": [[6.623, -6.623, 5.988], [6.623, 6.623, 5.988], [-6.623, -6.623, 5.988]], "the_16_nearest_atoms_from_the_guest_by_charge_Å": {"+1, not settled": [["O", 0.0, -1.84, 0.28], ["O", -0.01, 1.79, -0.9], ["O", 0.0, -0.83, -2.02], ["O", -1.23, 0.35, 1.78], ["O", 1.23, 0.34, 1.79], ["O", 2.11, 0.31, -0.58], ["O", -2.12, 0.31, -0.58], ["Si", 0.0, 0.32, 2.81], ["O", 0.0, 1.74, -2.28], ["Si", 0.0, 0.23, -3.17], ["Si", 0.0, -3.02, 1.35], ["Zr", 0.0, -2.9, -1.62], ["Zr", 3.24, 0.34, 1.31], ["Zr", -3.24, 0.34, 1.31], ["Si", 3.32, 0.32, -1.66], ["Si", -3.32, 0.32, -1.66]], "0": [["O", -1.91, 0.1, -0.62], ["O", 0.21, -2.03, 0.18], ["O", -1.04, 0.06, 1.8], ["O", 0.16, 2.16, 0.14], ["O", 1.76, 0.45, -1.2], ["O", 1.48, 0.05, 1.71], ["O", 0.8, 1.13, -2.16], ["O", 0.12, -1.3, -2.27], ["Si", 0.25, 0.06, 2.76], ["Si", 0.29, -0.11, -3.27], ["Zr", -3.06, 0.09, 1.28], ["Si", 0.21, -3.22, 1.27], ["Si", -3.1, 0.07, -1.69], ["Si", 0.19, 3.33, 1.25], ["Zr", 0.19, -3.25, -1.69], ["Zr", 3.53, 0.08, 1.41]], "-1": [["O", 0.0, -1.97, 0.42], ["O", 2.08, 0.16, -0.39], ["O", -2.08, 0.16, -0.39], ["O", 0.0, 2.17, 0.52], ["O", 0.0, -1.09, -1.98], ["O", 1.27, 0.15, 2.02], ["O", -1.27, 0.15, 2.03], ["O", 0.0, 1.46, -2.01], ["Si", 0.0, 0.17, -2.97], ["Si", 0.0, 0.15, 3.0], ["Zr", 0.0, -3.1, -1.47], ["Si", 0.0, -3.15, 1.5], ["Zr", 3.25, 0.15, 1.49], ["Zr", -3.25, 0.14, 1.48], ["Si", 3.27, 0.15, -1.47], ["Si", -3.27, 0.15, -1.47]], "-2": [["O", 0.0, 2.09, 0.39], ["O", 2.09, 0.0, -0.39], ["O", -2.09, 0.0, -0.39], ["O", 0.0, -2.09, 0.39], ["O", 0.0, 1.27, -2.03], ["O", 1.28, 0.0, 2.03], ["O", -1.28, 0.0, 2.03], ["O", 0.0, -1.28, -2.04], ["Si", 0.0, 0.0, -2.99], ["Si", 0.0, 0.0, 3.0], ["Zr", 0.0, 3.25, -1.48], ["Zr", 3.25, -0.01, 1.48], ["Zr", -3.26, 0.0, 1.48], ["Zr", 0.0, -3.26, -1.48], ["Si", 0.0, 3.27, 1.48], ["Si", 3.28, 0.0, -1.48]]}}}, "notes": {"on all the methods": ["Charges from +2 to −2 were calculated, in a supercell of 96 atoms whose images lie 11.1 Å apart. There, at one mean-value k-point, away from Γ, VASP relaxed 58 defect structures with PBEsol, and then, with r²SCAN, the best at each charge that the defect held. A relaxation stops, often at its first step in the second functional, once it is predicted to gain under 4 meV more in the first or 8 meV in the second (16 after its first step), and that gain is counted. One that runs out of steps may have up to 50 meV left. The size correction (after Kumagai and Oba) uses a static permittivity of 11.9 to 12.6 by axis. Of the structures in PBEsol, 28 began from random distortions, at charges of +1, 0 and −2, and twelve of these came to no usable end. Where PBEsol left other forms near the best there, the lowest few were relaxed in r²SCAN too. Last, four in PBEsol began from the best structure of a nearby charge. That stage found no clearly lower state that is counted.", "Only the nearest neighbours are listed, so longer bonds may be left out.", "Every value leaves out spin–orbit coupling, which in r²SCAN hardly changes the host's gap.", "The host was relaxed with its symmetry kept. On a coarser k-mesh that both codes took, VASP's gap with the supercell's PAW files differs from our DFT code's in HSE06 by +0.007 eV (+0.1%), and in DD-RSH-CAM by +0.024 eV (+0.3%).", "DD-RSH-CAM's share of exact exchange comes from the electronic permittivity in r²SCAN, and wasn't made self-consistent. Fitted to the screening in the random-phase approximation on r²SCAN's bands, its inverse range is 1.47 Å⁻¹.", "The search can still miss a lower structure. In 91 settled defects of a random sample, twelve further random starting structures at each charge that they held lowered the least energy at some Fermi level by over 0.1 eV in 11, in r²SCAN's first supercell. The median of those falls was 0.4 eV (17% of the gap), and the largest 1.9 eV. Counting unstable charges too, 27 of 424 states fell by over 0.1 eV. This record's values include no such further random structures.", "To scale any error here, 0.1 eV is 1.6% of this crystal's gap in HSE06. The tests and other runs of ours that the methods' notes cite mostly used earlier builds of the programs."], "on r²SCAN": ["Aligned by the mean electrostatic potential, HSE06's valence-band top lies 0.82 eV below r²SCAN's, and its conduction-band bottom 0.40 eV above r²SCAN's, whose gap is 5.23 eV with the supercell's settings. Unless it is said below, a deep level stays put while those edges move, so its depth changes by that edge's shift.", "With r²SCAN, VASP also relaxed the states that are stable or nearly so in a larger supercell, of 252 atoms whose images lie 14.5 Å apart, and corrected them likewise. That changed their energies by +0.07 eV at +1, 0.00 eV at 0, +0.02 eV at −1 with the hole trapped and +0.01 eV at −2. The results include those changes, while the structures and the relaxation that follows a capture are the first cell's. Any other charge takes the change of the nearest one that was repeated without a trapped carrier. Counting from the valence-band top, the first cell alone gave (+1/0) at 0.51 eV; (0/−1) unsettled at 0.63 eV; (−1/−2) at 1.49 eV. Not all of that is settled.", "The level (0/−1) isn't settled, since if the localised hole comes out too deep, it comes out too near the valence band. The crossing (0/−2) doesn't depend on that, and lies 1.06 eV above the valence-band top. At the level (−1/−2) the hole is localised on a single O (one with 1 Mg, 1 Si and 1 Zr neighbours). Its energy is taken from the orbital that it empties, in the distorted cell with that orbital filled, since r²SCAN would spread it out, and moves with the valence-band top from r²SCAN to HSE06.", "At a charge of −2, it has 8 O at 2.12 to 2.41 Å, where Zr had 8 O at 2.14 to 2.27 Å. At a charge of 0, it has 6 O at 2.01 to 2.26 Å, where Zr had 8 O at 2.14 to 2.27 Å (of which 2 O are now 2.57 to 2.62 Å away), and lies 0.3 Å off the site, and one O atom has moved 0.9 Å off its site, and two O have formed a bond of 1.52 Å. At a charge of +1, with one unpaired electron and 48% of the atoms' spin on one O, it has 7 O at 1.87 to 2.22 Å, where Zr had 8 O at 2.14 to 2.27 Å (of which 1 O is now 2.87 Å away), and lies 0.4 Å off the site, and one O atom has moved 1.3 Å off its site, and two O have formed a bond of 1.38 Å. At a charge of −1 the defect has the localised hole. 80% of its orbital is on one O. The O's bond to Si, of 1.61 Å, lengthens by 0.08 Å, its bond to Mg, of 2.12 Å, lengthens by 0.11 Å, and its bond to Zr, of 2.20 Å, lengthens by 0.24 Å.", "At a charge of −1 the defect can capture an electron from the conduction-band bottom, which frees 4.98 eV. The atoms then move, by 1.8 amu^½ Å in mass-weighted distance, and give 1.18 eV to phonons, so the emission peaks at 3.80 eV. Of that relaxation, 0.32 eV is the correction for the cell's size, mostly for the ions' polarisation beyond it. The motion and its forces are only those within the cell. By the forces that set off that motion, the phonons' mean energy is 80 meV, and so the Huang–Rhys factor is 15. That makes the band 0.72 eV wide at half its height in the cold, and 0.75 eV at 300 K. The two states' parabolas cross 3.1 eV up, which is the classical barrier to capture without light. Any error in HSE06's gap passes into these energies. Stiff modes rule the phonons' mean energy, so the Huang–Rhys factor is a lower bound. The electron is taken from its band's edge, though by this method it first traps itself in this crystal, by 0.57 eV, which would lower the zero-phonon line by as much. In our tests of an earlier version of this method in GaN, emission peaks were 0.15 to 0.9 eV too low, or 4 to 26% of its gap.", "At a charge of +1, but for the move of the valence-band top to HSE06's, holes are bound hardly more deeply than in the perfect crystal, if at all, and may lie on the host. So that charge isn't counted. By this method a hole also traps itself in the perfect crystal, by 0.32 eV, so no more than the rest of its depth binds it to the defect. Whether a charge more positive than 0 is stable isn't known, since that turns on an energy that this method can't give.", "These numbers aren't settled, and are only for information. With the Fermi level at the valence-band top, the formation energy came out at 4.56 eV at a charge of +1. Counted from the valence-band top, the runs put the level (+1/0) at 0.45 eV and the level (0/−1) at 0.65 eV.", "O₂ is taken as no richer than at 1000 K and 1 bar, and all else is at 0 K. With the Fermi level less than 2.88 eV below the conduction-band bottom its energy is below zero, so it would form until it had pushed the Fermi level back.", "The charge −1 may not be stable, since its hole moves with a band edge that may lie far beyond HSE06's. HSE06 often makes so wide a gap too narrow, by a few tenths of an eV or, in the widest, by over 2 eV, so levels may lie further from one edge or both than is given, and one just inside the true gap may be missed. The edges' error also passes into the formation energies of charged states, and of those with a shallow or localised carrier.", "The chemical potentials rest on energies at 0 K in r²SCAN, by our DFT code, of the elements, the host and any competing phases, each relaxed within its symmetry and searched for lower magnetic states in small cells. Those phases were picked from lists of known and predicted crystals by earlier calculations and learned potentials' estimates, so one may have been missed. Unmeasured cells that seem to be only the host with a little of the guest weren't counted.", "The formation energy depends only on the difference between the two chemical potentials, and other pairs may give the same.", "Between the charges +1 and 0 this Mg's Bader charge changes by only 0.01 e, so the carriers that make that difference probably lie mostly on the host's atoms.", "Between the charges 0 and −2 this Mg's Bader charge changes by only 0.01 e, so the carriers that make that difference probably lie mostly on the host's atoms.", "This Mg has no valence electron left to give once the defect's charge is −2, so at 0 the further holes are on the host's atoms."], "on HSE06": ["Our DFT code then relaxed the perfect cell and eight of the defect's structures in HSE06, on the same lattice. The perfect cell's atoms moved by up to 0.01 Å, which gained 0.02 eV, and the defect's structures were given the same moves beforehand. The valence-band top and the gap of 6.46 eV are HSE06's by our DFT code for the crystal's own cell, whose atoms were relaxed likewise, but on a k-mesh and with its symmetry kept. That widened the gap by 0.01 eV.", "The study in r²SCAN has these doubts. At a charge of +1, but for the move of the valence-band top to HSE06's, holes are bound hardly more deeply than in the perfect crystal, if at all, and may lie on the host. So that charge isn't counted. By this method a hole also traps itself in the perfect crystal, by 0.32 eV, so no more than the rest of its depth binds it to the defect. Whether a charge more positive than 0 is stable isn't known, since that turns on an energy that this method can't give. The hybrid started only from its structures and what those became in the other hybrid, so a level beside a charge of +1 isn't settled here either.", "At each structure's end our DFT code searched for a lower electronic state, with the net spin free. The atoms were held in that search, so it can miss a state that is lower only once they have moved. At a charge of +2 the state that counts is that search's, with opposed moments and no net spin, and lies 1.60 eV below the state with no net spin from which the search began, which is part of its gain on relaxing.", "At a charge of +2 the defect was also relaxed from the structure and spin that it has in DD-RSH-CAM, which gave no clearly lower state that it holds tightly. At a charge of −1 the defect was also relaxed from the structure and spin that it has in DD-RSH-CAM, which gave no clearly lower state that it holds tightly.", "With r²SCAN, VASP also relaxed the states that are stable or nearly so in a larger supercell, of 252 atoms whose images lie 14.5 Å apart, and corrected them likewise. That changed their energies by +0.07 eV at +1, 0.00 eV at 0, +0.02 eV at −1 and +0.01 eV at −2. HSE06 wasn't run in that cell, and its energies at those charges are given the same changes. Any other charge takes the change of the nearest one that was repeated without a trapped carrier. Where its own hole is spread and not trapped, that state takes the change of the one without it.", "As the Fermi level rises through the gap, the defect's charge seems to go from +2 to +1, then 0, then −2. (+2/+1) isn't settled, and came out 0.44 eV above the valence-band top and 6.02 eV below the conduction-band bottom. (+1/0) isn't settled, and came out 0.54 eV above the valence-band top and 5.92 eV below the conduction-band bottom. (0/−2) lies 1.18 eV above the valence-band top and 5.28 eV below the conduction-band bottom. It takes more than one electron at once (negative U), and there the charge −1 lies 0.28 eV higher.", "Counting from the valence-band top, the study from r²SCAN's energies, in HSE06's gap of 6.45 eV on r²SCAN's structure, has (+1/0) at 0.44 eV; (0/−1) unsettled at 0.65 eV; (−1/−2) at 1.47 eV. That study's energy at a charge of −1 isn't plain r²SCAN's, whose self-interaction tends to spread a carrier. The trapped hole's energy is taken from its orbital, as calculated in the same structure without that carrier. Not all of that study's levels are settled.", "At a charge of −2, it has 8 O at 2.14 to 2.40 Å, where Zr had 8 O at 2.14 to 2.27 Å. At a charge of 0, it has 6 O at 2.01 to 2.27 Å, where Zr had 8 O at 2.14 to 2.27 Å (of which 2 O are now 2.57 to 2.65 Å away), and lies 0.3 Å off the site, and one O atom has moved 0.9 Å off its site, and two O have formed a bond of 1.45 Å. At a charge of +1, with one unpaired electron and 88% of the atoms' spin on two O, it has 7 O at 1.88 to 2.25 Å, where Zr had 8 O at 2.14 to 2.27 Å (of which 1 O is now 2.88 Å away), and lies 0.4 Å off the site, and one O atom has moved 1.4 Å off its site, and two O have formed a bond of 1.31 Å. At a charge of +2, it has 6 O at 1.87 to 2.35 Å, where Zr had 8 O at 2.14 to 2.27 Å (of which 2 O are now 2.55 to 2.91 Å away), and lies 0.5 Å off the site, and one O atom has moved 1.4 Å off its site, and two O have formed a bond of 1.30 Å.", "The defect's own relaxation in HSE06 gained 1.89 eV at +2, 0.15 eV at +1, 0.07 eV at 0, 0.02 eV at −1 and 0.01 eV at −2. With self-interaction taken out, the study in r²SCAN traps a hole 1.47 eV from the valence-band top, at a charge of −1. Methods can differ by half an eV or more on such a carrier, even on one structure.", "The following capture's numbers are only for information, and aren't settled, since one of its two states isn't counted as stable. At a charge of 0 the defect can capture an electron from the conduction-band bottom, which frees 5.00 eV. The atoms then move, by 5.7 amu^½ Å in mass-weighted distance, and give 4.54 eV to phonons, so the emission peaks at 0.46 eV. Of that relaxation, 0.34 eV is the correction for the cell's size, mostly for the ions' polarisation beyond it. The motion and its forces are only those within the cell. By the forces that set off that motion, the phonons' mean energy is 77 meV, and so the Huang–Rhys factor is 59. That makes the band 1.39 eV wide at half its height in the cold, and 1.46 eV at 300 K. The two states' parabolas cross 0.01 eV up, which is the classical barrier to capture without light. Any error in HSE06's gap passes into these energies. This capture is at the level (0/−1), 1.46 eV above the valence-band top and 5.00 eV below the conduction-band bottom. That isn't among the levels above, since the state at a charge of −1 misses being stable by 0.28 eV where it comes nearest. In that state, with one unpaired electron and 77% of the atoms' spin on one O, it has 7 O at 2.02 to 2.41 Å, where Zr had 8 O at 2.14 to 2.27 Å (of which 1 O is now 2.48 Å away).", "HSE06 often makes so wide a gap too narrow, by a few tenths of an eV or, in the widest, by over 2 eV, so levels may lie further from one edge or both than is given, and one just inside the true gap may be missed.", "The search can miss holes that are trapped on separate anions, and the hybrid was given a further start for them only where its notes say so, on one choice of atoms. So a state with several holes may lie lower than any here, by some tenths of an eV or more, which would move or add levels on the valence band's side.", "This Mg has no valence electron left to give once the defect's charge is −2, so at 0 and +2 the further holes are on the host's atoms."], "on DD-RSH-CAM": ["Our DFT code then relaxed the perfect cell and seven of the defect's structures in DD-RSH-CAM, on the same lattice. The perfect cell's atoms moved by up to 0.01 Å, which gained 0.13 eV, and the defect's structures were given the same moves beforehand. The valence-band top and the gap of 8.00 eV are DD-RSH-CAM's by our DFT code for the crystal's own cell, whose atoms were relaxed likewise, but on a k-mesh and with its symmetry kept. That narrowed the gap by 0.01 eV. DD-RSH-CAM's share of exact exchange falls from 100% at short range to 26% at long range, which is the inverse of the crystal's electronic permittivity, and is half way between at 0.3 Å. Where a band edge is made of d levels whose shell isn't full, DD-RSH-CAM's gap can be far too wide: by 1 to 3 eV in the monoxides from MnO to NiO (Liu et al., 2020, J. Phys.: Condens. Matter 32, 015502). In our tests it is 0.7 eV too wide in TiO₂, whose shell is empty, and in LiCoO₂, whose cobalt has no moment, it is 6.5 eV where HSE06 gives 4.2.", "The study in r²SCAN has these doubts. At a charge of +1, but for the move of the valence-band top to HSE06's, holes are bound hardly more deeply than in the perfect crystal, if at all, and may lie on the host. So that charge isn't counted. By this method a hole also traps itself in the perfect crystal, by 0.32 eV, so no more than the rest of its depth binds it to the defect. Whether a charge more positive than 0 is stable isn't known, since that turns on an energy that this method can't give. The hybrid started only from its structures and what those became in the other hybrid, so a level beside a charge of +1 isn't settled here either.", "At each structure's end our DFT code searched for a lower electronic state, with the net spin free. The atoms were held in that search, so it can miss a state that is lower only once they have moved. For the states that count it found none more than 0.03 eV lower.", "At a charge of +2 the defect was also relaxed from the structure and spin that it has in HSE06, which gave the state that counts, whose gain on relaxing is from there.", "With r²SCAN, VASP also relaxed the states that are stable or nearly so in a larger supercell, of 252 atoms whose images lie 14.5 Å apart, and corrected them likewise. That changed their energies by +0.07 eV at +1, 0.00 eV at 0, +0.02 eV at −1 and +0.01 eV at −2. DD-RSH-CAM wasn't run in that cell, and its energies at those charges are given the same changes. Any other charge takes the change of the nearest one that was repeated without a trapped carrier. Where its own hole is spread and not trapped, that state takes the change of the one without it.", "As the Fermi level rises through the gap, the defect's charge seems to go from +2 to +1, then 0, then −2. (+2/+1) isn't settled, and came out 1.70 eV above the valence-band top and 6.30 eV below the conduction-band bottom. (+1/0) isn't settled, and came out 1.76 eV above the valence-band top and 6.24 eV below the conduction-band bottom. (0/−2) lies 2.23 eV above the valence-band top and 5.77 eV below the conduction-band bottom. It takes more than one electron at once, but there the charge −1 lies 0.10 eV higher, so near that a negative U isn't shown.", "Counting from the valence-band top, the study from r²SCAN's energies, in HSE06's gap of 6.4 eV, has (+1/0) at 0.44 eV; (0/−1) unsettled at 0.65 eV; (−1/−2) at 1.47 eV. That puts (+1/0) 6.00 eV and (−1/−2) 4.98 eV below HSE06's conduction-band bottom. That study's energy at a charge of −1 isn't plain r²SCAN's, whose self-interaction tends to spread a carrier. The trapped hole's energy is taken from its orbital, as calculated in the same structure without that carrier. Not all of that study's levels are settled.", "At a charge of −2, it has 8 O at 2.16 to 2.40 Å, where Zr had 8 O at 2.15 to 2.26 Å. At a charge of 0, it has 6 O at 2.01 to 2.27 Å, where Zr had 8 O at 2.15 to 2.26 Å (of which 2 O are now 2.59 to 2.68 Å away), and lies 0.3 Å off the site, and one O atom has moved 1.0 Å off its site, and two O have formed a bond of 1.43 Å. At a charge of +1, with one unpaired electron and 93% of the atoms' spin on two O, it has 7 O at 1.87 to 2.27 Å, where Zr had 8 O at 2.15 to 2.26 Å (of which 1 O is now 2.90 Å away), and lies 0.4 Å off the site, and one O atom has moved 1.4 Å off its site, and two O have formed a bond of 1.28 Å. At a charge of +2, it has 6 O at 1.86 to 2.40 Å, where Zr had 8 O at 2.15 to 2.26 Å (of which 2 O are now 2.61 to 2.92 Å away), and lies 0.6 Å off the site, and one O atom has moved 1.4 Å off its site, and two O have formed a bond of 1.29 Å.", "The defect's own relaxation in DD-RSH-CAM gained 0.06 eV at +2, 0.31 eV at +1, 0.19 eV at 0, 1.01 eV at −1 and 0.04 eV at −2. With self-interaction taken out, the study in r²SCAN traps a hole 1.47 eV from the valence-band top, at a charge of −1. Methods can differ by half an eV or more on such a carrier, even on one structure.", "The following capture's numbers are only for information, and aren't settled, since one of its two states isn't counted as stable. At a charge of 0 the defect can capture an electron from the conduction-band bottom, which frees 5.67 eV. The atoms then move, by 6.1 amu^½ Å in mass-weighted distance, and give 5.14 eV to phonons, so the emission peaks at 0.53 eV. Of that relaxation, 0.34 eV is the correction for the cell's size, mostly for the ions' polarisation beyond it. The motion and its forces are only those within the cell. By the forces that set off that motion, the phonons' mean energy is 67 meV, and so the Huang–Rhys factor is 77. That makes the band 1.38 eV wide at half its height in the cold, and 1.49 eV at 300 K. The two states' parabolas cross 0.01 eV up, which is the classical barrier to capture without light. Any error in DD-RSH-CAM's gap passes into these energies. This capture is at the level (0/−1), 2.33 eV above the valence-band top and 5.67 eV below the conduction-band bottom. That isn't among the levels above, since the state at a charge of −1 misses being stable by 0.10 eV where it comes nearest. In that state, with one unpaired electron and 86% of the atoms' spin on one O, it has 7 O at 2.00 to 2.43 Å, where Zr had 8 O at 2.15 to 2.26 Å (of which 1 O is now 2.49 Å away).", "The search can miss holes that are trapped on separate anions, and the hybrid was given a further start for them only where its notes say so, on one choice of atoms. So a state with several holes may lie lower than any here, by some tenths of an eV or more, which would move or add levels on the valence band's side.", "This Mg has no valence electron left to give once the defect's charge is −2, so at 0 and +2 the further holes are on the host's atoms."]}, "run_times": ["HSE06 single point, with a search for lower states, in our DFT code, 2 runs (96 atoms): 711 to 1,209 s each on 8 vCPUs (AMD EPYC, Intel Xeon).", "HSE06 relaxation, with a search for lower states, in our DFT code, 11 runs (96 atoms): 445 to 6,273 s each on 8 vCPUs (AMD EPYC, Intel Xeon).", "HSE06 band edges of the host in our DFT code (12 atoms): 14 s on 16 vCPUs (AMD EPYC).", "HSE06 relaxation of the host's own cell in our DFT code (12 atoms): 37 s on 8 vCPUs (Intel Xeon).", "HSE06 band edges of the host in our DFT code (12 atoms): 145 s on 8 vCPUs (Intel Xeon).", "DD-RSH-CAM single point, with a search for lower states, in our DFT code, 2 runs (96 atoms): 566 to 3,170 s each on 8 vCPUs (AMD EPYC, Intel Xeon).", "DD-RSH-CAM relaxation, with a search for lower states, in our DFT code, 8 runs (96 atoms): 405 to 4,298 s each on 8 vCPUs (AMD EPYC, Intel Xeon).", "DD-RSH-CAM band edges of the host in our DFT code (12 atoms): 18 s on 16 vCPUs (AMD EPYC).", "DD-RSH-CAM relaxation of the host's own cell in our DFT code (12 atoms): 68 s on 8 vCPUs (AMD EPYC).", "DD-RSH-CAM band edges of the host in our DFT code (12 atoms): 216 s on 8 vCPUs (Intel Xeon).", "HSE06 single point of a reference in our DFT code, 2 runs (2 atoms): 24 to 41 s each on 8 vCPUs (AMD EPYC).", "r²SCAN single point, with a search for lower states, in our DFT code, 5 runs (96 atoms): 75 to 136 s each on 8 vCPUs (AMD EPYC, Intel Xeon).", "r²SCAN single point of a reference in our DFT code, 2 runs (2 atoms): 4 to 8 s each on 8 vCPUs (AMD EPYC).", "G₀W₀ of the host in our DFT code (12 atoms): 8 s on 16 vCPUs (AMD EPYC).", "G₀W₀ of a doped supercell in our DFT code (96 atoms): 228 s on 16 vCPUs (Intel Xeon)."]}